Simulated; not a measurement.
{"formula": "SrZrO3", "space_group": "R-3", "property": "relaxed structure and formation energy", "method": {"name": "r²SCAN", "program": "dft", "known_error": "On oxides and halides in our tests, it missed measured formation enthalpies by 0.07 eV per atom and volumes by 1% on average. Its competing phases and elements may have used any of our builds. Put on one zero, their energies agreed within 0.13 meV per atom in nine of ten, but about one magnetic run in fifty ended in another state."}, "notes": ["A learned potential took the relaxation's first steps, and DFT finished it. No distortion of lower symmetry was looked for, except any that an order of spins or orbitals brings, so the crystal may be unstable against one.", "The hull is built from a list of measured and predicted phases of these elements, in the same method. Most of those were relaxed by a learned potential and then loosely by DFT, which in a few left the potential's cell as it was.", "In our tests the cohesive energies of 22 transition metals missed by 0.4 eV per atom on average, and a compound carries its elements' errors in proportion.", "The formation energy is relative to fcc Sr (ferromagnetic in r²SCAN, unlike the real metal; the moments lower that metal by about 8 meV per Sr atom), ω-Zr (lower in r²SCAN than its usual form) and O₂ molecules.", "The gap in r²SCAN is typically 20 to 30% too narrow, by our tests."], "values": {"formation_energy_eV_per_atom": -3.523, "energy_above_hull_meV_per_atom": 69, "cohesive_energy_eV_per_atom": 6.72, "band_gap_eV": 5.37, "gap_is_direct": false, "least_direct_gap_eV": 5.41, "density_g_per_cm3": 5.03, "volume_Å3_per_atom": 14.99, "magnetic_order": "none", "dimensions_of_bonding": 3, "is_polar": false, "nearest_neighbours_Å": {"Zr–O": 2.06, "Sr–O": 2.46}, "neighbours": {"Sr": "6 O (3 at 2.46 and 3 at 2.61 Å) [SrO₆ octahedron, angles 67 to 105°]", "Zr": "6 O (3 at 2.06 and 3 at 2.18 Å) [ZrO₆ octahedron, angles 77 to 101°]", "O": "2 Zr at 2.06 and 2.18 Å (103° apart) and 2 Sr at 2.46 and 2.61 Å"}, "shortest_distances_of_other_pairs_Å": {"Zr–Zr": 3.31, "Sr–Zr": 3.41, "Sr–Sr": 3.44}, "lowest_mixture_of_other_formulas": [{"formula": "Sr4Zr3O10", "space_group": "Pbca", "share_of_atoms": 0.773, "formation_energy_eV_per_atom": -3.515, "structure_is_from": "the Materials Project"}, {"formula": "Sr2Zr7O16", "space_group": "R-3", "share_of_atoms": 0.227, "formation_energy_eV_per_atom": -3.688, "structure_is_from": "the Materials Project"}], "energy_above_that_mixture_meV_per_atom": 31}, "measured": ["Measured on SrZrO3 (Pnma): density 5.48 g/cm³.", "Measured on SrZrO3 (perovskite, Pnma): density 5.458 g/cm³ (from unit-cell volume).", "Measured on SrZrO3 (Pnma): formation enthalpy -3.6634 eV/atom (298 K).", "Measured on SrZrO3 (Pnma): formation enthalpy -1778.2 kJ/mol (298 K).", "Measured on SrZrO3 (Pnma): formation enthalpy -1767.3 kJ/mol, or -3.6634 eV/atom (298 K).", "Measured on SrZrO3 (Pnma): volume 13.79 Å³/atom (diffraction)."], "structure": {"cell": {"a": 5.689, "c": 16.04}, "sites": [["Sr", "6c", 0, 0, 0.1344], ["Zr", "6c", 0, 0, 0.3471], ["O", "18f", 0.0162, 0.4049, 0.926]], "relaxed_in": "r²SCAN", "before_relaxation": {"source": "a calculated one from the Open Quantum Materials Database", "space_group": "R-3", "cell": {"a": 5.711, "c": 15.971}, "sites": [["Sr", "6c", 0, 0, 0.1341], ["Zr", "6c", 0, 0, 0.3481], ["O", "18f", 0.0172, 0.404, 0.925]]}}, "notes_on_the_results": {"notes": ["Through its 6 O, Sr shares a face with 1 Zr, edges with 3 Sr, and corners with 9 Zr. Through its 6 O, Zr shares a face with 1 Sr, edges with 3 Zr, and corners with 9 Sr.", "The crystal lies 69 meV per atom above another structure of this formula, a measured one (COD 1528398) in space group Pnma. That structure has a formation energy of −3.592 eV per atom and 13.9 Å³ per atom, and is listed with 20 atoms in its primitive cell. On its own mesh of k-points, that structure's gap is 4.3 eV in r²SCAN.", "No moments survive from a start with parallel spins.", "The band gap is indirect, from a point near k = (0.03, 0.4, 0.6) to Γ. The least direct gap lies at Γ. Here k is in the reciprocal axes of the conventional cell."]}, "run_times": {"relaxation_and_ground_state": ["The learned potential PET-MAD, first guess at the structure, which DFT may not use (10 atoms): 11 s on 4 vCPUs (AMD EPYC).", "r²SCAN single point, 2 runs (10 atoms): 10 s (4×4×4 k-mesh, spin-polarised) and 12 s (320 k-points) on 4 vCPUs (AMD EPYC).", "r²SCAN relaxation (10 atoms, 4×4×4 k-mesh, 5 steps): 11 s on 4 vCPUs (AMD EPYC).", "r²SCAN single point with band energies, 2 runs (10 atoms, 4×4×4 k-mesh): 13 s (bands at 63 k-points) and 14 s (bands at 89 k-points) on 4 vCPUs (AMD EPYC).", "Together these used 4.7 vCPU-minutes."]}}